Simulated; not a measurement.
{"formula": "IrCu2Zn6", "space_group": "P-3m1", "property": "optical response and colour of a metal", "method": {"name": "r²SCAN", "program": "dft", "known_error": "In our tests on 21 metals, its reflectance near 633 nm missed the measured one by 4 percentage points in the median, but by 19 to 28 in copper, TiN and AuAl₂, and in an earlier test by 38 in VN."}, "notes": ["The spectrum is that of independent particles, without local fields or spin–orbit coupling. The free electrons' damping isn't calculated, but taken as 0.1 eV. The transitions between bands are smeared by 0.1 eV, and their lifetimes, which would smooth peaks and dips, are left out.", "A reflectance is a flat surface's at normal incidence, and the colour is that of its mirror reflection in daylight. They and ε are means over polarisations. The film is free-standing and has that mean ε, and the sunlight is AM1.5G. The sphere is far smaller than the wavelength, and a value for a range is a mean over photon energy.", "r²SCAN puts the filled d bands of Cu too high, so any transitions from them begin too low, in a true metal by some tenths of an eV.", "The lowest plasmon is taken as the first energy at which ε₁ rises through zero with an ε₂ under 2, or under 5 if that zero is sharp. The strongest peak of energy loss can lie far higher. Over 8 eV ε₁ often grazes zero, so the plasmon can be many eV wide, and another zero could have counted. Its energy hasn't been tested against measurement."], "structure": {"cell": {"a": 4.184, "c": 7.889}, "sites": [["Ir", "1a", 0, 0, 0], ["Cu", "2d", "1/3", "2/3", 0.2051], ["Zn", "2c", 0, 0, 0.3271], ["Zn", "2d", "1/3", "2/3", 0.5351], ["Zn", "2d", "1/3", "2/3", 0.8807]], "relaxed_in": "r²SCAN", "starting_structure": "a calculated one from the Alexandria database"}, "values": {"unscreened_plasma_energy_of_free_electrons_eV": 6.79, "least_unscreened_plasma_energy_over_polarisations_eV": 6.23, "polarisation_of_plasmon_and_onset": "across c", "lowest_plasmon_eV": 13.39, "interband_onset_eV": null, "reflectance_percent": {"450 nm": 62, "550 nm": 64, "633 nm": 68, "650 nm": 69}, "permittivity_at_633_nm": {"ε1": -13, "ε2": 23}, "interband_ε2": {"0.5 eV": 32, "0.75 eV": 38, "1 eV": 24, "1.25 eV": 23, "1.5 eV": 29, "2 eV": 21, "3 eV": 11, "5 eV": 7.8}, "plasmonic_quality_−ε1/ε2_at_633_nm": 0.59, "colour_CIELAB": {"L*": 84, "a*": 2, "b*": 3, "C*": 3}, "sunlight_absorbed_by_an_opaque_piece_percent": 32, "daylight_through_a_10_nm_film_percent": 22, "width_of_hyperbolic_range_eV": 0.0, "absorption_of_a_small_sphere_in_water_um2_per_um3": {"400 to 700 nm": 16, "700 to 1350 nm": 4.3}, "mean_interband_ε2_from_800_to_2500_nm": 28}, "ground_state": {"method": "r²SCAN", "program": "dft", "energy_above_hull_meV_per_atom": 89, "magnetic_order": "none"}, "notes_on_the_results": {"notes": ["The free electrons' plasma energy is 6.79 eV (7.1 across c and 6.2 along c). The plasmon is given for light polarised across c, where the crystal conducts best. With the transitions between bands, the lowest plasmon lies at 13.39 eV, where that polarisation's ε₁ rises through zero and ε₂, with the free electrons' part, is 1.2.", "Up to 8 eV, the mean ε₂ of the transitions between bands has a local peak of 33 at 1.6 eV. For light polarised across c, the ε₂ of the transitions between bands is already over 1 at 0.3 eV, the lowest energy that is looked at, so no onset is given. A clear window, in which it stays under 1 just above the plasmon, is looked for only where the plasmon lies under 5 eV.", "At 633 nm, depending on the polarisation, it reflects 70% across c and 65% along c, a contrast of 6 points by the unrounded values.", "The absorption of a small sphere of it in water has no strong, clear peak between 0.5 and 5 eV, but rises to 68 μm² per μm³ by 5 eV. The sphere's plasmon needs ε₁ near −3.5 and a small ε₂.", "From 1.36 eV to 1.60 eV, ε₁ is negative for one polarisation and positive for another. But to count as hyperbolic it has to be larger in size than ε₂ in both, and no such range is 0.05 eV wide. Within that stretch it comes nearest at 1.48 eV, where ε is −7.9 + 31i across c and 3.5 + 28i along c."]}, "run_times": {"this_property": ["r²SCAN single point with independent-particle optics (9 atoms, 576 k-points, 109 bands, k·p interpolation between the k-points): 79 s on 4 vCPUs (AMD EPYC)."]}}